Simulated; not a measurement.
{"series": "The ions of Ti(NMe2)ₙ, in the gas", "what_changes": "the number of NMe2 ligands, n", "about": "These values are gathered from the members' own records, and the series may have further members that aren't given here. A pair of members is compared in the methods that have both. The methods disagree on it if two put it in opposite orders, each by more than any stated margin, and it's otherwise too close to tell if one is within that margin. Signs are counted likewise. A percentage is null where the mean size is within the margin. Agreement between methods doesn't show that they're right.", "quantities": [{"quantity": "the vertical ionisation energy, in eV", "methods_and_checks": ["Single points in PySCF, in a triple-zeta basis with diffuse functions (quadruple zeta for CCSD(T)), on ωB97X-D3(BJ) structures, with a shared spin–orbit shift and, unless the value is vertical, zero-point energy. A member may never have been made. The check that follows covers only the members that are marked as within it. On 24 measured vertical ionisation energies of transition metals' compounds (d⁰ and d¹⁰ halides and oxides, metallocenes and two carbonyls), ωB97M-V is off by a mean of 0.22 eV (2.3%), which passes the limit of 5% that was set beforehand, as do its trends."], "members": [{"member": "Ti(NMe2)", "note": "In r²SCAN-D4, Ti(NMe2)⁺ at the neutral's structure slid away from the electronic state that it started in. The doublet of Ti(NMe2) lies too close to its quartet to be sure of its spin.", "ωB97M-V": 5.96, "PBE0-D3(BJ)": 6.09, "r²SCAN-D4": 6.06, "B2GP-PLYP-D3(BJ)": 6.0, "CCSD(T)": 6.1}, {"member": "Ti(NMe2)2", "ωB97M-V": 5.8, "PBE0-D3(BJ)": 5.82, "r²SCAN-D4": 5.83, "B2GP-PLYP-D3(BJ)": 5.73, "CCSD(T)": 5.82}, {"member": "Ti(NMe2)3", "ωB97M-V": 6.0, "PBE0-D3(BJ)": 5.81, "r²SCAN-D4": 5.59, "B2GP-PLYP-D3(BJ)": 5.48}, {"member": "Ti(NMe2)4", "note": "In the reference determinant of B2GP-PLYP-D3(BJ), Ti(NMe2)4⁺ at the neutral's structure is a mixture of spins (⟨S²⟩ is 0.96, against 0.75 for a pure doublet), which makes B2GP-PLYP-D3(BJ) less sure.", "ωB97M-V": 7.5, "PBE0-D3(BJ)": 7.12, "r²SCAN-D4": 6.79, "B2GP-PLYP-D3(BJ)": 7.41}], "agreement": {"margin": 0.05, "all methods": {"on_each_member's_sign": {"agree": 4, "disagree": 0}, "on_each_pair's_order": {"agree": 4, "disagree": 1, "too_close_to_tell": 1}}, "PBE0-D3(BJ) against ωB97M-V": {"on_each_member's_sign": {"agree": 4, "disagree": 0}, "on_each_pair's_order": {"agree": 4, "disagree": 0, "too_close_to_tell": 2}, "mean_difference": -0.105, "mean_absolute_difference_as_percent_of_the_mean_size": 2.9, "mean_absolute_difference_in_changes_between_members_as_percent_of_their_mean_size": 33.9}, "r²SCAN-D4 against ωB97M-V": {"on_each_member's_sign": {"agree": 4, "disagree": 0}, "on_each_pair's_order": {"agree": 4, "disagree": 1, "too_close_to_tell": 1}, "mean_difference": -0.248, "mean_absolute_difference_as_percent_of_the_mean_size": 4.9, "mean_absolute_difference_in_changes_between_members_as_percent_of_their_mean_size": 55.8}, "B2GP-PLYP-D3(BJ) against ωB97M-V": {"on_each_member's_sign": {"agree": 4, "disagree": 0}, "on_each_pair's_order": {"agree": 4, "disagree": 1, "too_close_to_tell": 1}, "mean_difference": -0.16, "mean_absolute_difference_as_percent_of_the_mean_size": 2.9, "mean_absolute_difference_in_changes_between_members_as_percent_of_their_mean_size": 33.1}, "CCSD(T) against ωB97M-V": {"on_each_member's_sign": {"agree": 2, "disagree": 0}, "on_each_pair's_order": {"agree": 1, "disagree": 0}, "mean_difference": 0.08, "mean_absolute_difference_as_percent_of_the_mean_size": 1.4, "mean_absolute_difference_in_changes_between_members_as_percent_of_their_mean_size": 75.0}}}, {"quantity": "the adiabatic ionisation energy, in eV", "methods_and_checks": ["Single points in PySCF, in a triple-zeta basis with diffuse functions (quadruple zeta for CCSD(T)), on ωB97X-D3(BJ) structures, with a shared spin–orbit shift and, unless the value is vertical, zero-point energy. A member may never have been made. Each ion has the lowest form that any start reached. Other isomers weren't searched for, and may lie lower. The check that follows covers only the members that are marked as within it. On 23 measured adiabatic ionisation energies of transition metals' compounds (small oxides, carbonyls, Cp compounds and three monofluorides), ωB97M-V is off by a mean of 0.22 eV (2.9%), which passes the limit of 5% that was set beforehand, as do its trends."], "members": [{"member": "Ti(NMe2)", "note": "The doublet of Ti(NMe2) lies too close to its quartet to be sure of its spin. In B2GP-PLYP-D3(BJ), Ti(NMe2)⁺ slid away from the electronic state that it started in.", "ωB97M-V": 5.81, "PBE0-D3(BJ)": 5.89, "r²SCAN-D4": 5.86, "B2GP-PLYP-D3(BJ)": 5.89, "CCSD(T)": 5.91}, {"member": "Ti(NMe2)2", "ωB97M-V": 5.7, "PBE0-D3(BJ)": 5.73, "r²SCAN-D4": 5.77, "B2GP-PLYP-D3(BJ)": 5.66, "CCSD(T)": 5.75}, {"member": "Ti(NMe2)3", "ωB97M-V": 5.76, "PBE0-D3(BJ)": 5.6, "r²SCAN-D4": 5.4, "B2GP-PLYP-D3(BJ)": 5.3}, {"member": "Ti(NMe2)4", "ωB97M-V": 6.81, "PBE0-D3(BJ)": 6.64, "r²SCAN-D4": 6.5, "B2GP-PLYP-D3(BJ)": 6.71}], "agreement": {"margin": 0.05, "all methods": {"on_each_member's_sign": {"agree": 4, "disagree": 0}, "on_each_pair's_order": {"agree": 4, "disagree": 1, "too_close_to_tell": 1}}, "PBE0-D3(BJ) against ωB97M-V": {"on_each_member's_sign": {"agree": 4, "disagree": 0}, "on_each_pair's_order": {"agree": 4, "disagree": 1, "too_close_to_tell": 1}, "mean_difference": -0.055, "mean_absolute_difference_as_percent_of_the_mean_size": 1.8, "mean_absolute_difference_in_changes_between_members_as_percent_of_their_mean_size": 27.8}, "r²SCAN-D4 against ωB97M-V": {"on_each_member's_sign": {"agree": 4, "disagree": 0}, "on_each_pair's_order": {"agree": 4, "disagree": 1, "too_close_to_tell": 1}, "mean_difference": -0.137, "mean_absolute_difference_as_percent_of_the_mean_size": 3.3, "mean_absolute_difference_in_changes_between_members_as_percent_of_their_mean_size": 48.8}, "B2GP-PLYP-D3(BJ) against ωB97M-V": {"on_each_member's_sign": {"agree": 4, "disagree": 0}, "on_each_pair's_order": {"agree": 4, "disagree": 1, "too_close_to_tell": 1}, "mean_difference": -0.13, "mean_absolute_difference_as_percent_of_the_mean_size": 2.8, "mean_absolute_difference_in_changes_between_members_as_percent_of_their_mean_size": 49.7}, "CCSD(T) against ωB97M-V": {"on_each_member's_sign": {"agree": 2, "disagree": 0}, "on_each_pair's_order": {"agree": 1, "disagree": 0}, "mean_difference": 0.075, "mean_absolute_difference_as_percent_of_the_mean_size": 1.3, "mean_absolute_difference_in_changes_between_members_as_percent_of_their_mean_size": 45.5}}}, {"quantity": "the adiabatic electron affinity, in eV", "methods_and_checks": ["Single points in PySCF, in a triple-zeta basis with diffuse functions (quadruple zeta for CCSD(T)), on ωB97X-D3(BJ) structures, with a shared spin–orbit shift and, unless the value is vertical, zero-point energy. A member may never have been made. Each ion has the lowest form that any start reached. Other isomers weren't searched for, and may lie lower. The check that follows covers only the members that are marked as within it. On 36 measured adiabatic electron affinities of transition metals' compounds (mostly oxides and carbonyls, with only two halides), ωB97M-V is off by a mean of 0.20 eV (9.8%), which passes the limit of 12% that was set beforehand, as do its trends."], "members": [{"member": "Ti(NMe2)", "note": "The doublet of Ti(NMe2) lies too close to its quartet to be sure of its spin.", "ωB97M-V": 0.77, "PBE0-D3(BJ)": 0.57, "r²SCAN-D4": 0.48, "B2GP-PLYP-D3(BJ)": 0.68, "CCSD(T)": 0.87}, {"member": "Ti(NMe2)2", "note": "In the reference determinant of CCSD(T), Ti(NMe2)2⁻ is a mixture of spins (⟨S²⟩ is 1.24, against 0.75 for a pure doublet), which makes CCSD(T) and B2GP-PLYP-D3(BJ) less sure.", "ωB97M-V": 0.4, "PBE0-D3(BJ)": 0.25, "r²SCAN-D4": 0.19, "B2GP-PLYP-D3(BJ)": 0.18, "CCSD(T)": 0.44}, {"member": "Ti(NMe2)3", "note": "The singlet of Ti(NMe2)3⁻ lies too close to its triplet to be sure of its spin.", "ωB97M-V": 0.04, "PBE0-D3(BJ)": 0.08, "r²SCAN-D4": 0.01, "B2GP-PLYP-D3(BJ)": -0.04}, {"member": "Ti(NMe2)4", "ωB97M-V": 0.54, "PBE0-D3(BJ)": 0.37, "r²SCAN-D4": 0.13, "B2GP-PLYP-D3(BJ)": 0.12}], "agreement": {"margin": 0.05, "all methods": {"on_each_member's_sign": {"agree": 3, "disagree": 0, "too_close_to_tell": 1}, "on_each_pair's_order": {"agree": 5, "disagree": 1}}, "PBE0-D3(BJ) against ωB97M-V": {"on_each_member's_sign": {"agree": 3, "disagree": 0, "too_close_to_tell": 1}, "on_each_pair's_order": {"agree": 6, "disagree": 0}, "mean_difference": -0.12, "mean_absolute_difference_as_percent_of_the_mean_size": 32.0, "mean_absolute_difference_in_changes_between_members_as_percent_of_their_mean_size": 31.8}, "r²SCAN-D4 against ωB97M-V": {"on_each_member's_sign": {"agree": 3, "disagree": 0, "too_close_to_tell": 1}, "on_each_pair's_order": {"agree": 5, "disagree": 1}, "mean_difference": -0.235, "mean_absolute_difference_as_percent_of_the_mean_size": 53.7, "mean_absolute_difference_in_changes_between_members_as_percent_of_their_mean_size": 52.4}, "B2GP-PLYP-D3(BJ) against ωB97M-V": {"on_each_member's_sign": {"agree": 3, "disagree": 0, "too_close_to_tell": 1}, "on_each_pair's_order": {"agree": 5, "disagree": 1}, "mean_difference": -0.203, "mean_absolute_difference_as_percent_of_the_mean_size": 46.3, "mean_absolute_difference_in_changes_between_members_as_percent_of_their_mean_size": 49.4}, "CCSD(T) against ωB97M-V": {"on_each_member's_sign": {"agree": 2, "disagree": 0}, "on_each_pair's_order": {"agree": 1, "disagree": 0}, "mean_difference": 0.07, "mean_absolute_difference_as_percent_of_the_mean_size": 12.0, "mean_absolute_difference_in_changes_between_members_as_percent_of_their_mean_size": 16.2}}}, {"quantity": "the peak of the total cross section for ionisation by electrons, in Å²", "methods_and_checks": ["The binary-encounter-Bethe (BEB) model, on PySCF's Hartree–Fock orbitals with its threshold moved to DFT's ionisation energy, or on G₀W₀'s levels from ωB97X-D3(BJ). Both have core potentials beyond Ne. On 1 measured peak cross section of a transition metal's compound, BEB on Hartree–Fock's levels is off by 0.30 Å² (2.0%), but that is too few to judge."], "members": [{"member": "Ti(NMe2)", "note": "The doublet of Ti(NMe2) lies too close to its quartet to be sure of its spin.", "BEB on Hartree–Fock's levels": 12.7, "BEB on G₀W₀'s levels": 14.5}, {"member": "Ti(NMe2)2", "BEB on Hartree–Fock's levels": 19.9, "BEB on G₀W₀'s levels": 23.0}, {"member": "Ti(NMe2)3", "BEB on Hartree–Fock's levels": 27.1, "BEB on G₀W₀'s levels": 31.2}, {"member": "Ti(NMe2)4", "BEB on Hartree–Fock's levels": 35.1, "BEB on G₀W₀'s levels": 40.3}], "agreement": {"BEB on G₀W₀'s levels against BEB on Hartree–Fock's levels": {"on_each_member's_sign": {"agree": 4, "disagree": 0}, "on_each_pair's_order": {"agree": 6, "disagree": 0}, "mean_difference": 3.55, "mean_absolute_difference_as_percent_of_the_mean_size": 15.0, "mean_absolute_difference_in_changes_between_members_as_percent_of_their_mean_size": 15.1}}}, {"quantity": "the mean static electronic polarisability, in Å³", "methods_and_checks": ["ωB97M-V without its VV10 term, in PySCF, with all electrons in x2c-TZVPPall and diffuse functions. The polarisability is the electronic part alone, from the dipole in small static fields. The check that follows covers only the members that are marked as within it. On 16 measured polarisabilities (of hydrides, halides, three metallocenes and OsO4), ωB97M-V is off by a mean of 0.31 Å³ (3.6%), which passes the limit of 6% that was set beforehand, as do its trends."], "members": [{"member": "Ti(NMe2)", "note": "The doublet of Ti(NMe2) lies too close to its quartet to be sure of its spin.", "ωB97M-V": 19.9}, {"member": "Ti(NMe2)2", "ωB97M-V": 20.0}, {"member": "Ti(NMe2)3", "ωB97M-V": 22.3}, {"member": "Ti(NMe2)4", "ωB97M-V": 27.4}]}]}